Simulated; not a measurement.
{"formula": "ThOs2", "space_group": "Fd-3m", "property": "plasma frequency and Fermi velocity", "method": {"name": "r²SCAN", "program": "The DFT code and BoltzTraP2 26.3.1", "known_error": "In our tests on 28 metals, its plasma frequencies missed the measured ones by 13% in the median and were mostly too high, most of all in the magnets Fe and FeSn, at 1.7 and 2.6 times the measured."}, "notes": ["BoltzTraP2 interpolated the bands from 2925 irreducible k-points. The sums over the Fermi surface are at 300 K, without spin–orbit coupling. The plasma frequency is Drude's, unscreened. All electrons are taken to have one mean free path λ, which isn't calculated. Correlations that make electrons heavier are left out.", "The remaining notes are on the crystal's structure and ground state.", "A real form can lie above another if it is made at high pressure or temperature. DFT can also misrank two forms, as r²SCAN puts rutile above anatase, and hcp Co above bcc."], "caution": "The crystal's structure or ground state is in some doubt; see the notes after the results.", "values": {"plasma_frequency_eV": 2.74, "rms_fermi_velocity_1e5_m_per_s": 2.52, "resistivity_times_mean_free_path_1e-16_ohm_m2": 18.8}, "structure": {"origin_choice": 2, "cell": {"a": 7.693}, "sites": [["Th", "8a", 0.125, 0.125, 0.125], ["Os", "16d", 0.5, 0.5, 0.5]], "relaxed_in": "r²SCAN", "starting_structure": "a measured one from the Crystallography Open Database"}, "ground_state": {"method": "r²SCAN", "program": "dft", "energy_above_hull_meV_per_atom": 9, "magnetic_order": "none"}, "notes_on_the_results": {"notes": ["On their own k-mesh, these sums have 0.86 states per eV and atom at the Fermi level.", "The remaining notes are on the crystal's structure and ground state.", "The crystal lies 9 meV per atom above another structure of this formula, one built by analogy with a form of ThRe₂, in space group P6_3/mmc."]}, "run_times": {"this_property": ["r²SCAN single point with band energies, 8 runs (6 atoms, 7×7×7 k-mesh): from 6 s (bands at 35 k-points) to 22 s (bands at 320 k-points) on 4 vCPUs (AMD EPYC), summing to 2.2 min.", "r²SCAN single point with band energies, 4 runs (6 atoms, 7×7×7 k-mesh): from 10 s (bands at 413 k-points) to 19 s (bands at 1,462 k-points) on 16 vCPUs (AMD EPYC), summing to 57 s.", "BoltzTraP2, band interpolation and Boltzmann transport, 6 runs (6 atoms, 9 bands): from 5 s (35 irreducible k-points) to 2.9 min (2,925 irreducible k-points) on 4 vCPUs (AMD EPYC), summing to 3.8 min.", "Together these used 39 vCPU-minutes."]}}